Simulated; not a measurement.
{"formula": "BaGa2Al2", "space_group": "I4/mmm", "property": "optical response and colour of a metal", "method": {"name": "r²SCAN", "program": "dft", "known_error": "In our tests on 21 metals, its reflectance near 633 nm missed the measured one by 4 percentage points in the median, but by 19 to 28 in copper, TiN and AuAl₂, and in an earlier test by 38 in VN."}, "notes": ["The spectrum is that of independent particles, without local fields or spin–orbit coupling. The free electrons' damping isn't calculated, but taken as 0.1 eV. The transitions between bands are smeared by 0.1 eV, and their lifetimes, which would smooth peaks and dips, are left out.", "A reflectance is a flat surface's at normal incidence, and the colour is that of its mirror reflection in daylight. They and ε are means over polarisations. The film is free-standing and has that mean ε, and the sunlight is AM1.5G. The sphere is far smaller than the wavelength, and a value for a range is a mean over photon energy.", "The lowest plasmon is taken as the first energy at which ε₁ rises through zero with an ε₂ under 2, or under 5 if that zero is sharp. The strongest peak of energy loss can lie far higher. Over 8 eV ε₁ often grazes zero, so the plasmon can be many eV wide, and another zero could have counted. Its energy hasn't been tested against measurement."], "structure": {"cell": {"a": 4.498, "c": 11.092}, "sites": [["Ba", "2a", 0, 0, 0], ["Ga", "4e", 0, 0, 0.3806], ["Al", "4d", 0, 0.5, 0.25]], "relaxed_in": "r²SCAN", "starting_structure": "a calculated one from the Materials Project"}, "values": {"unscreened_plasma_energy_of_free_electrons_eV": 3.8, "least_unscreened_plasma_energy_over_polarisations_eV": 2.44, "polarisation_of_plasmon_and_onset": "across c", "lowest_plasmon_eV": 12.32, "interband_onset_eV": null, "reflectance_percent": {"450 nm": 62, "550 nm": 61, "633 nm": 58, "650 nm": 57}, "permittivity_at_633_nm": {"ε1": 7.8, "ε2": 32}, "interband_ε2": {"0.5 eV": 28, "0.75 eV": 29, "1 eV": 22, "1.25 eV": 22, "1.5 eV": 23, "2 eV": 32, "3 eV": 18, "5 eV": 5.4}, "colour_CIELAB": {"L*": 82, "a*": -2, "b*": -1, "C*": 3}, "sunlight_absorbed_by_an_opaque_piece_percent": 41, "daylight_through_a_10_nm_film_percent": 13, "width_of_hyperbolic_range_eV": 0.03, "absorption_of_a_small_sphere_in_water_um2_per_um3": {"400 to 700 nm": 10, "700 to 1350 nm": 4.8}, "mean_interband_ε2_from_800_to_2500_nm": 24}, "ground_state": {"method": "r²SCAN", "program": "dft", "energy_above_hull_meV_per_atom": 0, "magnetic_order": "none"}, "notes_on_the_results": {"notes": ["The free electrons' plasma energy is 3.80 eV (4.3 across c and 2.4 along c). The plasmon is given for light polarised across c, where the crystal conducts best. That polarisation's ε₁ first rises through zero at 1.16 eV, but with an ε₂ of 20 that is too damped to count as a plasmon. The lowest zero that is sharp, or has little loss, is the plasmon at 12.32 eV.", "Up to 8 eV, the mean ε₂ of the transitions between bands has a local peak of 31 at 2.1 eV. For light polarised across c, the ε₂ of the transitions between bands is already over 1 at 0.3 eV, the lowest energy that is looked at, so no onset is given. A clear window, in which it stays under 1 just above the plasmon, is looked for only where the plasmon lies under 5 eV.", "At 633 nm, depending on the polarisation, it reflects 55% across c and 62% along c, a contrast of 7 points.", "The absorption of a small sphere of it in water has no strong, clear peak between 0.5 and 5 eV, but rises to 78 μm² per μm³ by 5 eV. The sphere's plasmon needs ε₁ near −3.5 and a small ε₂.", "From 0.42 eV to 1.16 eV, ε₁ is negative for one polarisation and positive for another, and that is the widest of several such stretches. But to count as hyperbolic it has to be larger in size than ε₂ in both, and no such range is 0.05 eV wide. Within that stretch it comes nearest at 0.61 eV, where ε is −39 + 37i across c and 22 + 21i along c."]}, "run_times": {"this_property": ["r²SCAN single point with independent-particle optics (5 atoms, 512 k-points, 38 empty bands, k·p interpolation between the k-points): 3.1 min on 4 vCPUs (AMD EPYC)."]}}